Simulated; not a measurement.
{"formula": "La3Au9Ga2", "space_group": "Immm", "property": "electric field gradients and quadrupole couplings", "method": {"name": "r²SCAN", "program": "dft", "known_error": "These runs use's own PAW data, which differ from the ground state's."}, "notes": ["The gradients are for atoms at rest. Vzz is the tensor's principal value of largest size. A coupling is the size of eQVzz/h, for the isotope's tabulated quadrupole moment Q (Stone, IAEA, INDC(NDS)-0833, 2021). A site's number counts its element's sites in the structure's order.", "Spin–orbit coupling is left out, which can move the gradients at and beside Au. In our tests it moved some heavy elements' by next to nothing, and Bi's in Bi₂Se₃ by over half."], "caution": "Some of these results are doubtful; see the notes after them.", "structure": {"cell": {"a": 4.55, "b": 10.205, "c": 13.01}, "sites": [["La", "2a", 0, 0, 0], ["La", "4i", 0, 0, 0.305], ["Au", "2d", 0.5, 0, 0.5], ["Au", "8l", 0, 0.2833, 0.1269], ["Au", "8l", 0, 0.3665, 0.3394], ["Ga", "4h", 0, 0.2079, 0.5]], "relaxed_in": "r²SCAN", "starting_structure": "a calculated one from the Alexandria database"}, "values": {"sites": {"La1": {"Vzz_1e21_V_per_m2": -2.67, "asymmetry": 0.48, "isotope": "139La", "quadrupole_coupling_size_MHz": 13.3, "highest_NQR_line_MHz": 2.78}, "La2": {"Vzz_1e21_V_per_m2": -8.8, "asymmetry": 0.27, "isotope": "139La", "quadrupole_coupling_size_MHz": 43.8, "highest_NQR_line_MHz": 9.33}, "Au1": {"Vzz_1e21_V_per_m2": 10.9, "asymmetry": 0.9, "Vzz_axis": "along a", "isotope": "197Au", "quadrupole_coupling_size_MHz": 145, "highest_NQR_line_MHz": 81.6}, "Au2": {"Vzz_1e21_V_per_m2": 17.1, "asymmetry": 0.18, "Vzz_axis": "at 87° to its shortest bond (to Au)", "isotope": "197Au", "quadrupole_coupling_size_MHz": 227, "highest_NQR_line_MHz": 114}, "Au3": {"Vzz_1e21_V_per_m2": -21.4, "asymmetry": 0.63, "Vzz_axis": "at 37° to its shortest bond (to Ga)", "isotope": "197Au", "quadrupole_coupling_size_MHz": 283, "highest_NQR_line_MHz": 150}, "Ga": {"Vzz_1e21_V_per_m2": -4.85, "asymmetry": 0.26, "isotope": "69Ga", "quadrupole_coupling_size_MHz": 20.0, "highest_NQR_line_MHz": 10.1}}}, "ground_state": {"method": "r²SCAN", "program": "dft", "energy_above_hull_meV_per_atom": 74, "magnetic_order": "none"}, "notes_on_the_results": {"notes": ["By Löwdin's projections in the DFT code, Au1's d orbitals hold 9.66 electrons, and dxy + dx²−y² − (dxz + dyz)/2 − dz² is −0.01, with z along the axis of Vzz; Au2's d orbitals hold 9.66 electrons, and dxy + dx²−y² − (dxz + dyz)/2 − dz² is −0.01, with z along the axis of Vzz; Au3's d orbitals hold 9.64 electrons, and dxy + dx²−y² − (dxz + dyz)/2 − dz² is +0.01, with z along the axis of Vzz. These counts move charge from anions to cations, so they compare only between sites with like neighbours, and to about 0.03 electron. A positive imbalance makes Vzz more positive, but uneven p orbitals, which aren't counted, often outweigh it.", "The gradient at Au1, Au2 and Au3 is less sure than the known error says. Those of linear gold(I) were 11 to 38% too small, and those of square-planar gold(III) up to 1.9 mm/s off, most of all where the measured one is near zero.", "At La1, La2 and Ga, a coarser mesh of k-points may change the gradient by up to a quarter, or by 0.04 × 10²¹ V/m² where it is small.", "Where the asymmetry is near 1, Vzz's sign and axis say little."]}, "run_times": {"this_property": ["r²SCAN single point with electric field gradients (14 atoms, 675 k-points): 3.0 min on 4 vCPUs (Intel Xeon).", "r²SCAN single point with electric field gradients on a coarser k-mesh as a check (14 atoms, 288 k-points): 94 s on 4 vCPUs (Intel Xeon).", "r²SCAN single point (14 atoms, 288 k-points): 31 s on 16 vCPUs (Intel Xeon).", "Together these used 26 vCPU-minutes."]}}